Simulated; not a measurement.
{"formula": "Mg2Pd2Zn15", "space_group": "R-3m", "property": "electric field gradients and quadrupole couplings", "method": {"name": "r²SCAN", "program": "our DFT code", "known_error": "In our tests on 74 crystals, 83 quadrupole couplings of various elements lay typically 10% from the measured ones, and within 25% four times in five, though small ones can be far off."}, "notes": ["The gradients are for atoms at rest. Vzz is the tensor's principal value of largest size. A coupling is the size of eQVzz/h, for the isotope's tabulated quadrupole moment Q (Stone, IAEA, INDC(NDS)-0833, 2021). A site's number counts its element's sites in the structure's order.", "The gradient at Pd is what is left of large parts that cancel. In our repeats of gradients over 0.3 × 10²¹ V/m² that passed our other checks, our DFT code's and VASP's sizes differed by over a quarter at 3 of 36 sites of Pd and 12 of 55 of Pt."], "caution": "Some of these results are doubtful; see the notes after them.", "structure": {"cell": {"a": 8.806, "c": 12.819}, "sites": [["Mg", "6c", 0, 0, 0.3303], ["Pd", "6c", 0, 0, 0.1102], ["Zn", "9d", 0.5, 0, 0.5], ["Zn", "18f", 0.2943, 0, 0], ["Zn", "18h", 0.1633, 0.8367, 0.4837]], "relaxed_in": "r²SCAN", "starting_structure": "a calculated one from the Alexandria database"}, "values": {"sites": {"Mg": {"Vzz_1e21_V_per_m2": -0.47, "asymmetry": 0.0, "isotope": "25Mg", "quadrupole_coupling_size_MHz": 2.24, "highest_NQR_line_MHz": 0.672}, "Pd": {"Vzz_1e21_V_per_m2": 0.57, "asymmetry": 0.0, "isotope": "105Pd", "quadrupole_coupling_size_MHz": 9.14, "highest_NQR_line_MHz": 2.74}, "Zn1": {"Vzz_1e21_V_per_m2": -3.41, "asymmetry": 0.08, "Vzz_axis": "at 49° to its shortest bond (to Zn)", "isotope": "67Zn", "quadrupole_coupling_size_MHz": 10.0, "highest_NQR_line_MHz": 3.01}, "Zn2": {"Vzz_1e21_V_per_m2": -2.66, "asymmetry": 0.19, "Vzz_axis": "towards a neighbouring Zn", "isotope": "67Zn", "quadrupole_coupling_size_MHz": 7.84, "highest_NQR_line_MHz": 2.33}, "Zn3": {"Vzz_1e21_V_per_m2": 2.93, "asymmetry": 0.82, "Vzz_axis": "at 65° to its shortest bond (to Zn)", "isotope": "67Zn", "quadrupole_coupling_size_MHz": 8.63, "highest_NQR_line_MHz": 2.35}}}, "ground_state": {"method": "r²SCAN", "program": "our DFT code", "energy_above_hull_meV_per_atom": 69, "magnetic_order": "none"}, "notes_on_the_results": {"notes": ["At Mg and Pd, a coarser mesh of k-points may change the gradient by up to a quarter, or by 0.04 × 10²¹ V/m² where it is small.", "Where the asymmetry is near 1, Vzz's sign and axis say little."]}, "run_times": {"this_property": ["Our DFT code, r²SCAN single point with electric field gradients, 2 runs (19 atoms): 16 s (400 k-points) and 19 s (704 k-points) on 16 vCPUs."]}}